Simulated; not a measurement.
{"fragment": "SiF3", "formula": "SiF3", "covered_by": "Si*, 16 in the cell, or 14.3 a nm²", "face": "Mo(110)", "about": "Part of a network of reactions for the thermal atomic layer deposition of Mo on itself. The slab was cut from the crystal at rev-vdW-DF2's lattice (a = 3.149 Å), and is 6.7 Å thick, with its lowest 50% of atoms held. In rev-vdW-DF2's tests of this slab with Cl, CO and an adatom, a finer k-mesh than the energies' moved an energy of adsorption by up to 0.03 eV (1.5%), a wider cell (where the site was the same) by 0.02 eV (0.8%), and more held layers by 0.02 eV (0.9%), where the percentages are of those energies' mean size. ", "method": "Plane-wave PAW DFT in our DFT code. rev-vdW-DF2 made the structures and vibrations, from starts that learned potentials proposed, and r²SCAN+rVV10, optB88-vdW and RPBE are single points on those structures. optB88-vdW is close kin to rev-vdW-DF2, so their agreement shows little. RPBE has no dispersion, so it binds large fragments too weakly, to the slab and to each other. A star marks what is adsorbed. Energies are electronic, with no zero-point energy unless they say so. PET-MAD ran with D3 dispersion. The slab is Mo64, with its lowest 32 atoms held, in a cell of 1.12 nm² by 25 Å, with a dipole correction. Its k-mesh is 2×2 shifted for structures and 3×3 for energies, which are extrapolated from a Gaussian smearing of 0.2 eV. Each energy had a search for lower electronic states. rev-vdW-DF2's also tested for a magnet, and the other methods have spin only where it found one. In a bond or a structure the slab's atoms are marked (s) and the layer's (l), and z is from the slab's highest atom under the layer alone. Atoms count as bonded within 1.22 times the sum of their covalent radii plus 0.1 Å, and hollows of different stacking aren't told apart. Wavenumbers are with the slab held still, so by the reduced mass the stretch of a bond to one of its atoms is too low, by up to about half where that atom is much the lighter. The layer is held still too, so the stretch of a heavy atom's bond to one of its light atoms can be several times too low. The layer serves as the surface. Its atoms stay near their places in the lowest arrangement found in which all touch the slab, and none of the slab's moves by over about 1.8 Å. Each energy is taken against that layer alone. Whatever the equation names is added to the whole layer. Whether such a layer would form, or last at a process's temperature, isn't tested here.", "the_layer_alone_in_rev-vdW-DF2": {"copies_by_their_bonds": {"Si to 3 Mo": 9, "Si to 4 Mo": 5, "Si to 2 Mo": 2}, "contacts_of_bonding_length_between_copies": {"Si–Si": 26}}, "known_errors": ["Against 9 binding energies of H, O and small molecules on Ru, Rh and Ir, derived from measurements, the mean absolute error was 0.33 eV (29% of the mean size) in rev-vdW-DF2, 0.49 (43%) in r²SCAN+rVV10, 0.33 (29%) in optB88-vdW and 0.29 (25%) in RPBE. In rev-vdW-DF2, all of them were too strong. RPBE's error is mostly that of NH₃ and two alkanes, which it binds too weakly or not at all. In rev-vdW-DF2, 7 differences between them of over 0.2 eV (0.61 on average) were 25% off, and 100% had the right sign. So rev-vdW-DF2 missed our pass mark (0.2 eV and 25%, with differences under 50% off and 85% right in sign). Trends between faces are barely tested. No measured case had a halogen, a precursor or a large ligand, or was on Mo or a compound.", "That check is of clean faces. Among spectators only two values were checked, water's binding among O on Ru and CO's barrier to burning among O on Rh (with 0.44 of a layer, against the measured 0.5), and the mean absolute error was 0.18 eV (20% of the mean size) in rev-vdW-DF2, 0.33 (37%) in r²SCAN+rVV10, 0.18 (21%) in optB88-vdW and 0.27 (30%) in RPBE. These are too few for a pass.", "A lower arrangement may exist. A fragment that is no step's reactant has seldom had such a start.", "Of 161 random states and tops on covered faces, a search twice as long from another seed found one lower by over 0.1 eV for 29 (18%), by 1.12 eV at most, and only a higher one for 25. It found one for 1 of the 2 that had none.", "In 14 random cases with no spin in the narrower cells, VASP's r²SCAN+rVV10 gave the saddles' heights over their two ends within 0.008 eV of this program's on average (1.0% of their mean size), and 0.04 eV at worst."], "search": "The learned potential PET-MAD relaxed 112 starts, and then 64 changes to the lowest. Another learned potential relaxed the lowest again, with more starts. DFT relaxed 5 of the proposed structures.", "reaction": "3 HF(g) + SiH4(g) → SiF3* + 3.5 H2(g)", "its_energy_eV": {"covered": {"rev-vdW-DF2": -4.32, "r²SCAN+rVV10": -4.69, "optB88-vdW": -4.5, "RPBE": -3.46, "range": "1.23 eV, 29% of their mean size (0.37 eV without RPBE)", "signs": "agree"}, "clean": {"rev-vdW-DF2": -5.04, "r²SCAN+rVV10": -5.47, "optB88-vdW": -5.21, "RPBE": -4.06}}, "rise_from_the_clean_face_eV": {"rev-vdW-DF2": 0.73, "r²SCAN+rVV10": 0.77, "optB88-vdW": 0.71, "RPBE": 0.6, "range": "0.17 eV, 24% of their mean size (0.06 eV without RPBE)", "signs": "agree"}, "in_rev-vdW-DF2": {"bonded": "Si to 1 Si", "bonded_on_the_clean_face": "F to 1 Mo (×2); Si to 3 Mo", "bonds_to_the_slab_Å": {"Si2–Si(l)": [2.34]}, "own_bonds_Å": {"F1–Si2": 1.6, "Si2–F3": 1.6, "Si2–F4": 1.59}, "bader_charge_e": -0.18, "bader_charges_e": {"F1": -0.85, "Si2": 2.38, "F3": -0.85, "F4": -0.85}, "work_function_eV": {"the_layer_alone": 4.97, "with_it": 5.3}, "wavenumbers_cm-1": "22 42 52 150 153 168 294 297 430 787 892 903", "structure_Å": "F1 0.00 0.00 4.85; Si2 -1.35 -0.63 4.27; F3 -1.44 -2.11 4.86; F4 -2.54 0.19 4.92; Si(l) -1.37 -0.64 1.92"}, "run_times": ["a search for a fragment's layers with the learned potential PET-MAD (89 atoms): 1,412 s on 16 vCPUs (AMD EPYC).", "anneals by molecular dynamics, and relaxations with a learned potential, and not DFT (80 atoms): 109 s on one shared H100.", "relaxations with a learned potential, and not DFT, 2 runs (80 to 84 atoms): 2 to 21 s each on one shared H100.", "rev-vdW-DF2 relaxation of a slab in our DFT code, 9 runs (80 to 84 atoms): 53 to 342 s each on 16 vCPUs (AMD EPYC, Intel Xeon).", "rev-vdW-DF2 single point on a slab in our DFT code, with a search for lower electronic states, 4 runs (80 to 84 atoms): 26 to 808 s each on 16 vCPUs (AMD EPYC, Intel Xeon).", "a search for a fragment's poses with the learned potential PET-MAD (84 atoms): 474 s on 16 vCPUs (Intel Xeon).", "r²SCAN+rVV10 single point on a slab in our DFT code, with a search for lower electronic states, 2 runs (80 to 84 atoms): 353 to 474 s each on 16 vCPUs (Intel Xeon).", "optB88-vdW single point on a slab in our DFT code, with a search for lower electronic states, 2 runs (80 to 84 atoms): 47 to 52 s each on 16 vCPUs (AMD EPYC).", "RPBE single point on a slab in our DFT code, with a search for lower electronic states, 2 runs (80 to 84 atoms): 78 to 97 s each on 16 vCPUs (AMD EPYC, Intel Xeon).", "rev-vdW-DF2 force constants of an adsorbate by finite differences in our DFT code (84 atoms): 602 s on 16 vCPUs (Intel Xeon)."]}